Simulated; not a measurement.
{"formula": "C16H14Cl2CuN4S2", "space_group": "P2_1/c", "property": "refractive index and optical absorption", "method": {"name": "r²SCAN+rVV10 by independent particles, moved to HSE06's gap, without excitons, local fields, phonons or spin–orbit coupling", "program": "dft", "known_error": "We have no test on magnets, and in our tests on 54 other crystals with direct gaps over 1.2 eV, it missed the refractive index measured below the gap by 3% on average."}, "notes": ["In a magnet one shift for all transitions is crude, and those within an ion's own shell, which colour many such crystals, are missing. Local fields would lower the index and the absorption most for light polarised perpendicular to its chains.", "The onsets share the error of HSE06's gap. In our tests on 44 magnetic insulators of 3d metals, HSE06 missed the measured gap, mostly an edge of absorption, by 0.7 eV on average, and was usually too wide.", "Coordinates of k are in the reciprocal axes of the conventional cell.", "The remaining notes are on the crystal's structure and ground state.", "r²SCAN binds monovalent Cu in halides too weakly against divalent Cu and the metal, by 0.3 to 0.5 eV for each Cu atom in our tests against measurement. So it makes the real CuCl, CuBr and CuI unstable, and halides with less Cu too stable.", "Without a U, the gap in r²SCAN+rVV10 of a compound with moments on an open d shell can be several times too narrow.", "r²SCAN+rVV10 can choose the wrong magnetic order, or give one to a crystal that really has none."], "caution": "The crystal's structure or ground state is in some doubt; see the notes after the results.", "values": {"refractive_index_at_long_wavelengths": 1.84, "electronic_permittivity": 3.4, "refractive_index_at_589_nm": 1.9, "refractive_index_at_589_nm_by_polarisation": {"at 19° from a": 1.82, "along b": 1.88, "at 13° from c": 1.99}, "birefringence_at_long_wavelengths": 0.155, "birefringence_at_589_nm": 0.172, "abbe_number": 21, "onset_of_direct_absorption_at_1_per_μm_eV": 3.39, "onset_above_band_gap_eV": 0.34, "onset_of_direct_absorption_at_10_per_μm_eV": 4.54, "direct_absorption_at_589_nm_per_μm": 0, "efficiency_of_an_ideal_solar_cell_0.5_μm_thick_by_direct_absorption_percent": 2.0}, "structure": {"cell": {"a": 8.546, "b": 9.897, "c": 12.091, "beta": 122.36}, "sites": [["Cu", "2a", 0, 0, 0], ["C", "4e", 0.0043, -0.0156, 0.6559], ["C", "4e", 0.0303, 0.5204, 0.7488], ["C", "4e", 0.158, 0.5965, 0.1952], ["C", "4e", 0.2319, 0.5934, 0.4054], ["C", "4e", 0.4311, 0.2179, 0.9248], ["C", "4e", 0.4698, 0.1368, 0.4647], ["C", "4e", 0.4798, 0.0924, 0.5779], ["C", "4e", 0.4905, 0.0431, 0.3872], ["N", "4e", 0.0803, 0.5211, 0.375], ["N", "4e", 0.2737, 0.6332, 0.3194], ["H", "4e", 0.0883, 0.5149, 0.9446], ["H", "4e", 0.149, 0.5811, 0.7704], ["H", "4e", 0.1901, 0.635, 0.1255], ["H", "4e", 0.3187, 0.2088, 0.8219], ["H", "4e", 0.3961, 0.1616, 0.9861], ["H", "4e", 0.4639, 0.1654, 0.6379], ["H", "4e", 0.479, 0.0763, 0.2974], ["S", "4e", 0.3783, 0.6299, 0.5715], ["Cl", "4e", 0.1349, 0.2041, 0.063]], "relaxed_in": "r²SCAN+rVV10", "starting_structure": "a measured one from the Crystallography Open Database"}, "ground_state": {"method": "r²SCAN+rVV10", "program": "dft", "energy_above_hull_meV_per_atom": 266, "magnetic_order": "ferromagnetic", "kind_of_order_is_decided_in_this_method": false}, "notes_on_the_results": {"notes": ["Every transition is moved up by 1.28 eV, which makes the least direct gap 3.14 eV, as in HSE06. The band gap in HSE06 is 3.05 eV, and without a phonon or the flip of a spin nothing is absorbed between the two.", "The transition across r²SCAN+rVV10's least direct gap, at the zone-boundary point k = (0.5, 0, 0), is weak: its Kane energy 2|p|²/m is 0.03 eV, as a mean over polarisations. That is summed over the 2 transitions within about 0.03 eV of the lowest. The first transition at that point whose mean Kane energy is 1 eV or more lies 1.52 eV higher.", "Some polarisation reaches 1 per μm at 3.17 eV, and at 4.50 eV all of them do, a spread of 1.34 eV. The first polarisation lies along b and the last at 57° from a, 90° apart. In between, the strongest absorption falls back to 0.66 per μm, at 3.34 eV.", "Up to 10 eV, the mean ε₂, smoothed by 0.1 eV, has peaks of 0.48 at 4.0 eV, 2.4 at 4.8 eV, 4.2 at 5.5 eV and 3.6 at 6.6 eV.", "Sunlight (AM1.5G) offers 1.6 mA/cm² above the band gap of 3.05 eV, of which a film 500 nm thick on a mirror, with no reflection at its front, absorbs 0.8 by direct transitions. With only the radiative loss of a perfect absorber with that gap, a film's efficiency would be 2.0%.", "The remaining notes are on the crystal's structure and ground state.", "Its volume ends 6% smaller than in the measured structure from which it began. The calculation leaves out thermal and zero-point expansion.", "The magnetic order is undecided, since the lowest states are too close to rank with confidence. The spins lie 7.8 Å or more apart and hardly couple, so they would be paramagnetic at all but the lowest temperatures."]}, "run_times": {"this_property": ["HSE06 single point with band energies (78 atoms, 12 k-points, bands at 7 k-points, spin-polarised): 90 s on 32 vCPUs (AMD EPYC).", "r²SCAN+rVV10 single point with independent-particle optics (78 atoms, 54 k-points, 344 bands, k·p interpolation between the k-points, spin-polarised): 3.2 min on 16 vCPUs (AMD EPYC).", "r²SCAN+rVV10 single point with independent-particle optics (78 atoms, 54 k-points, 1 k-point for the optics, 103 empty bands, spin-polarised): 4.1 min on 16 vCPUs (AMD EPYC).", "Together these used 2.7 vCPU-hours."]}}